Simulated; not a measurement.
{"formula": "Ga2SiS", "space_group": "I-42d", "property": "point defect", "of": {"defect": "F on S's site"}, "method": {"name": "r²SCAN supercell at one k-point, searched from several starting structures in PBEsol, corrected for its size, and set against HSE06's band edges", "program": "VASP 6.6.1, with our DFT code for the band edges and the permittivity, and pydefect 0.10.1 for the correction"}, "notes": ["Charges from +1 to −1 were calculated, in a supercell of 48 atoms whose images lie 10.4 Å apart. There, at one mean-value k-point, away from Γ, VASP relaxed twelve defect structures with PBEsol, and then, with r²SCAN, the best at each charge that the defect held. A relaxation stops, often at its first step in the second functional, once it is predicted to gain under 4 meV more in the first or 8 meV in the second, and that gain is counted. One that runs out of steps may have up to 50 meV left. The size correction (after Kumagai and Oba) uses a static permittivity of 13.5 to 14.8 by axis.", "Only the nearest neighbours are listed, so longer bonds may be left out.", "The remaining notes are on the crystal's structure and ground state.", "The gap in r²SCAN is typically 20 to 30% too narrow, by our tests."], "caution": "Some of these results are doubtful; see the notes after them.", "structure": {"cell": {"a": 5.536, "c": 11.236}, "sites": [["Ga", "8d", 0.2392, 0.25, 0.125], ["Si", "4a", 0, 0, 0], ["S", "4b", 0, 0, 0.5]], "relaxed_in": "r²SCAN", "starting_structure": "a calculated one from the Alexandria database"}, "values": {"host_band_gap_eV": 2.12, "stable_charges": [1, -1], "transition_levels": [{"charges": "+1/-1", "above_valence_band_eV": 1.03, "below_conduction_band_eV": 1.08}], "formation_energy_with_fermi_level_at_valence_band_top_eV": {"+1": 0.9, "0": 2.21, "-1": 2.96}, "formation_energy_with_fermi_level_in_mid_gap_eV": 1.9, "growth_for_these_energies": {"favours_the_defect": "most", "chemical_potentials_from_elements_at_0_K_eV": {"F": -4.23, "S": -1.55}, "in_equilibrium_with": ["the phases into which the crystal would decompose, in its place", "elemental Ga", "elemental Si", "solid GaS from the Materials Project", "solid SiF₄ from the Materials Project"]}, "capture_of_a_carrier": {"charge_before": 0, "captures": "hole", "zero_phonon_line_eV": 1.32, "relaxation_energy_eV": 0.66, "mean_phonon_energy_meV": 15, "huang_rhys_factor": 42.5, "classical_barrier_to_nonradiative_capture_eV": 0.17, "emission_peak_if_radiative_eV": 0.66, "emission_width_at_300_K_eV": 0.44}}, "ground_state": {"method": "r²SCAN", "program": "our DFT code", "energy_above_hull_meV_per_atom": 51, "magnetic_order": "none"}, "notes_on_the_results": {"notes": ["Aligned by the mean electrostatic potential, HSE06's valence-band top lies 0.23 eV below r²SCAN's, and its conduction-band bottom 0.19 eV above r²SCAN's, whose gap is 1.70 eV with the supercell's settings. Unless it is said below, a deep level stays put while those edges move, so its depth changes by that edge's shift.", "The level (+1/−1) takes more than one electron at once (negative U), and there the charge 0 lies 0.29 eV higher.", "At a charge of +1, it has 2 Ga at 2.04 Å, where S had 4 Ga at 2.44 Å (of which 2 Ga are now 3.25 to 3.40 Å away), and lies 0.7 Å off the site. At a charge of −1, it has 2 Ga at 2.02 Å, where S had 4 Ga at 2.44 Å (of which 2 Ga are now 2.97 to 3.04 Å away), and lies 1.3 Å off the site.", "These energies put the crystal 51 meV per atom above its competing phases of other formulas, so it is taken as level with them, which narrows the chemical potentials' range or fixes them.", "At a charge of 0 the defect can capture a hole from the valence-band top, which frees 1.32 eV. The atoms then move, by 6.4 amu^½ Å in mass-weighted distance, and give 0.66 eV to phonons, so the emission peaks at 0.66 eV. Of that relaxation, 0.05 eV is the correction for the cell's size, mostly for the ions' polarisation beyond it. The motion and its forces are only those within the cell. By the forces that set off that motion, the phonons' mean energy is 15 meV, and so the Huang–Rhys factor is 42. That makes the band 0.24 eV wide at half its height in the cold, and 0.44 eV at 300 K. The two states' parabolas cross 0.17 eV up, which is the classical barrier to capture without light. Any error in HSE06's gap passes into these energies. This capture is at the level (+1/0), 1.32 eV above the valence-band top and 0.80 eV below the conduction-band bottom. That isn't among the levels above, since the state at a charge of 0 misses being stable by 0.29 eV where it comes nearest. In that state, with one unpaired electron and 49% of the atoms' spin on two Ga, it has 2 Ga at 2.03 Å, where S had 4 Ga at 2.44 Å (of which 2 Ga are now 2.97 to 3.17 Å away), and lies 0.9 Å off the site. Stiff modes rule the phonons' mean energy, so the Huang–Rhys factor is a lower bound. In our tests in GaN, this method's emission peaks were 0.15 to 0.9 eV too low.", "F₂ is taken as no richer than at 1000 K and 1 bar, and all else is at 0 K. No growth is in equilibrium with so unstable a crystal. Its own atoms' chemical potentials are on average 0.05 eV higher than those that are used, and one element's may be many times that, which would shift the formation energies, but not the levels."], "on_the_method": {"known_error": "Twenty donors' levels were 0.15 eV from measured ones on average, but the seven deeper than 0.1 eV were 0.4 off and the worst 1.4; formation energies were 0.5 eV off for Schottky and Frenkel pairs, nearly all in halides, and a like calculation of neutral oxygen vacancies was 0.8 eV off."}}, "run_times": {"this_property": ["Our DFT code, r²SCAN single point (8 atoms, 75 k-points): 6 s on 4 vCPUs (AMD EPYC).", "Our DFT code, HSE06 single point with band energies (8 atoms, 75 k-points, bands at 2 k-points): 42 s on 16 vCPUs (AMD EPYC).", "Our DFT code, r²SCAN single point with band energies (8 atoms, 147 k-points, bands at 4 k-points): 6 s on 4 vCPUs (Intel Xeon 6975P-C).", "Our DFT code, r²SCAN DFPT Γ-point phonons, permittivity and Born charges with their ground state (8 atoms, 5×5×5 k-mesh, 9×9×9 k-mesh for the density and further k-points of its own for the field's response): 46 s on 16 vCPUs (AMD EPYC).", "pydefect, finite-size charge corrections, 12 runs: 2 to 3 s each on 4 vCPUs, summing to 28 s.", "Its runs, timed or not, include those on the perfect crystal, and any on an element, but not those behind its hull of competing phases."]}}